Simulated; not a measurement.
{"formula": "Na3OsO4", "space_group": "P2/c", "property": "refractive index and optical absorption", "method": {"name": "r²SCAN by independent particles, moved to HSE06's gap, without excitons, local fields, phonons or spin–orbit coupling", "program": "dft", "known_error": "We have no test on magnets, and in our tests on 54 other crystals with direct gaps over 1.2 eV, it missed the refractive index measured below the gap by 3% on average."}, "notes": ["In a magnet one shift for all transitions is crude, and those within an ion's own shell, which colour many such crystals, are missing. If p, d or f levels of Os form a band edge, spin–orbit coupling mixes them, which can brighten a weak or forbidden transition, though not one that parity forbids.", "Spin–orbit coupling, which is left out, may change the gap and this spectrum.", "The onsets share the error of HSE06's gap. In our one test on a magnet of a 4d or 5d metal HSE06's gap was about 2 eV wider than the measured one, and in 44 magnetic insulators of 3d metals it missed by 0.7 eV on average.", "The remaining notes are on the crystal's structure and ground state.", "With spin–orbit coupling a gap in r²SCAN is usually too narrow, so it needn't be nearer the real one than the gap without.", "The magnetic orders were compared without spin–orbit coupling, which is strong on Os, and can change which is lowest.", "r²SCAN can choose the wrong magnetic order, or give one to a crystal that really has none."], "caution": "The crystal's structure or ground state is in some doubt; see the notes after the results.", "structure": {"cell": {"a": 5.671, "b": 6.449, "c": 5.441, "beta": 109.75}, "sites": [["Na", "2e", 0, 0.1219, 0.25], ["Na", "2e", 0, 0.6152, 0.25], ["Na", "2f", 0.5, 0.3801, 0.25], ["Os", "2f", 0.5, 0.87, 0.25], ["O", "4g", 0.2769, 0.3335, 0.5402], ["O", "4g", 0.3048, 0.0996, 0.9933]], "relaxed_in": "r²SCAN", "starting_structure": "a calculated one from the Alexandria database"}, "values": {"refractive_index_at_long_wavelengths": 2.06, "electronic_permittivity": 4.26, "refractive_index_at_589_nm": 2.22, "refractive_index_at_589_nm_by_polarisation": {"nearly perpendicular to the bc plane": 2.04, "along b": 2.23, "at 5° from c": 2.37}, "birefringence_at_long_wavelengths": 0.211, "birefringence_at_589_nm": 0.335, "abbe_number": 5.6, "onset_of_direct_absorption_at_1_per_μm_eV": 2.85, "onset_above_band_gap_eV": 0.06, "onset_of_direct_absorption_at_10_per_μm_eV": 2.89, "direct_absorption_at_589_nm_per_μm": 0, "efficiency_of_an_ideal_solar_cell_0.5_μm_thick_by_direct_absorption_percent": 6.1}, "ground_state": {"method": "r²SCAN", "program": "dft", "energy_above_hull_meV_per_atom": 0, "magnetic_order": "antiferromagnetic"}, "notes_on_the_results": {"notes": ["Every transition is moved up by 1.29 eV, which makes the least direct gap 2.85 eV, as in HSE06. The band gap in HSE06 is 2.78 eV, and without phonons nothing is absorbed between the two.", "The transition across r²SCAN's least direct gap is weak: its Kane energy 2|p|²/m is 0.05 eV, as a mean over polarisations. The first transition at that point whose mean Kane energy is 1 eV or more lies 3.03 eV higher. But absorption is strong just above that gap, so the transition across the least direct gap doesn't describe the edge.", "The polarisations' onsets lie close together: their spread, from where one reaches 1 per μm to where all do, is 0.03 eV.", "Up to 10 eV, the mean ε₂, smoothed by 0.1 eV, has peaks of 5.2 at 3.0 eV, 4.9 at 5.0 eV, 4.0 at 5.7 eV and 5.3 at 9.3 eV.", "Sunlight (AM1.5G) offers 3.2 mA/cm² above the band gap of 2.78 eV, of which a film 500 nm thick on a mirror, with no reflection at its front, absorbs 2.7 by direct transitions. With only the radiative loss of a perfect absorber with that gap, a film's efficiency would be 6.1%.", "The remaining notes are on the crystal's structure and ground state.", "The ground state's band edges weren't searched for again with spin–orbit coupling, so its gap with that may be too wide.", "Without a U, the gap in r²SCAN of a compound with moments on an open d shell can be several times too narrow."]}, "run_times": {"this_property": ["HSE06 single point with band energies (32 atoms, 24 k-points, bands at 6 k-points, spin-polarised): 99 s on 16 vCPUs (Intel Xeon).", "r²SCAN single point with independent-particle optics (32 atoms, 108 k-points, 240 bands, k·p interpolation between the k-points, spin-polarised): 3.4 min on 16 vCPUs (Intel Xeon).", "r²SCAN single point with independent-particle optics (32 atoms, 108 k-points, 1 k-point for the optics, 64 empty bands, spin-polarised): 45 s on 16 vCPUs (Intel Xeon).", "Together these used 93 vCPU-minutes."]}}